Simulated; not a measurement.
{"formula": "Rb2KAgO", "space_group": "P4/mmm", "property": "effective masses", "method": {"name": "r²SCAN+rVV10 without spin–orbit coupling or phonons, as the bare bands' conductivity masses, averaged over each edge's carriers at 300 K", "program": "The DFT code and BoltzTraP2 26.3.1"}, "notes": ["A carrier's mass is the harmonic mean over directions.", "The distance to the next band is the least at one k-point, among the states within 0.1 eV of the edge.", "The remaining notes are on the crystal's structure and ground state.", "r²SCAN+rVV10 puts Cu's and Ag's filled d levels too high, so such a compound's gap is typically 0.6 to 1.1 eV too narrow, and can close."], "caution": "Some of these results are doubtful; see the notes after them.", "structure": {"cell": {"a": 5.542, "c": 5.231}, "sites": [["Rb", "2e", 0, 0.5, 0.5], ["K", "1a", 0, 0, 0], ["Ag", "1c", 0.5, 0.5, 0], ["O", "1b", 0, 0, 0.5]], "relaxed_in": "r²SCAN+rVV10", "starting_structure": "a calculated one from the Alexandria database"}, "values": {"electron_mass_mₑ": 0.37, "electron_masses_by_direction_mₑ": {"in the ab plane": 0.34, "along c": 0.46}, "electron_density_of_states_mass_mₑ": 0.63, "effective_density_of_conduction_states_at_300_K_per_cm3": 1.3e+19, "conduction_bottom_at": "X", "distance_to_the_next_conduction_band_eV": 1.88, "hole_mass_mₑ": 1.6, "hole_masses_by_direction_mₑ": {"in the ab plane": 1.1, "along c": 12}, "hole_density_of_states_mass_mₑ": 5.7, "effective_density_of_valence_states_at_300_K_per_cm3": 3.4e+20, "valence_top_at": "Γ", "distance_to_the_next_valence_band_eV": 0.0}, "ground_state": {"method": "r²SCAN+rVV10", "program": "dft", "energy_above_hull_meV_per_atom": 112, "magnetic_order": "none"}, "notes_on_the_results": {"notes": ["Two bands meet at the valence top, to within 5 meV.", "The gap of these bands, 0.34 eV, is well under HSE06's with spin–orbit coupling, 1.07, so their edges may be other states than the real ones, or have other shapes."], "on_the_method": {"known_error": "These bands' gap is far from HSE06's, which our tests don't cover, and a light band's mass can then be off by a factor of two or more."}}, "run_times": {"this_property": ["r²SCAN+rVV10 single point with band energies, 2 runs (5 atoms, 128 k-points): 9 s (bands at 1 k-point) and 11 s (bands at 45 k-points) on 4 vCPUs (Intel Xeon).", "r²SCAN+rVV10 single point with band energies, 5 runs (5 atoms, 128 k-points): from 6 s (bands at 212 k-points) to 12 s (bands at 320 k-points) on 16 vCPUs (Intel Xeon), summing to 40 s.", "BoltzTraP2, band interpolation and Boltzmann transport (5 atoms, 4 bands, 718 irreducible k-points): 18 s on 4 vCPUs (AMD EPYC).", "Together these used 13 vCPU-minutes."]}}